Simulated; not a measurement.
{"formula": "KBaAmO4", "space_group": "I4mm", "property": "electric field gradients and quadrupole couplings", "method": {"name": "r²SCAN", "program": "dft", "known_error": "In our tests on 74 crystals, none a known magnet or with a U, 83 quadrupole couplings lay typically 10% from the measured ones, but small ones can be far off, and in four salts with nearly degenerate d orbitals Fe's Mössbauer splittings were mostly 1.6 to 3 times too large."}, "notes": ["The gradients are for atoms at rest. Vzz is the tensor's principal value of largest size. A coupling is the size of eQVzz/h, for the isotope's tabulated quadrupole moment Q (Stone, IAEA, INDC(NDS)-0833, 2021). A site's number counts its element's sites in the structure's order.", "Spin–orbit coupling is left out, which can move the gradients at and beside Am. In our tests it moved some heavy elements' by next to nothing, and Bi's in Bi₂Se₃ by over half.", "The gradients are those of the magnetic state, whose order, uneven filling of the orbitals or slight distortion can give a site a gradient or an asymmetry that the structure's symmetry forbids. Where it makes a site's atoms differ, the largest is given. An NQR line leaves out the hyperfine field of that order, which would split it.", "The remaining notes are on the crystal's structure and ground state.", "Nearly all the compounds of Am from which the hull is built are copies of like elements' compounds, so a missing competing phase is likelier than usual.", "A partly filled 5f shell has several states in r²SCAN, and a calculation can end in one that is up to 0.1 eV per atom above the lowest, with another gap and another ranking of the magnetic orders. In our tests against measurement, r²SCAN bound trivalent americium too weakly, by about 0.8 eV for each Am atom, and tetravalent by 0.4. So it can make americium divalent where it really isn't.", "r²SCAN puts the filled 5f levels of americium too high and the empty ones too low, so the real gap may be much wider than r²SCAN's, as it was by 1.5 to 2 eV in our tests of three dioxides.", "With spin–orbit coupling a gap in r²SCAN is usually too narrow, so it needn't be nearer the real one than the gap without.", "r²SCAN can choose the wrong magnetic order, or give one to a crystal that really has none."], "caution": "The crystal's structure or ground state is in some doubt; see the notes after the results.", "values": {"sites": {"K": {"Vzz_1e21_V_per_m2": -0.99, "asymmetry": 0.0, "Vzz_axis": "along c (towards a neighbouring O)", "isotope": "39K", "quadrupole_coupling_size_MHz": 1.44, "highest_NQR_line_MHz": 0.72}, "Ba": {"Vzz_1e21_V_per_m2": -9.12, "asymmetry": 0.0, "isotope": "137Ba", "quadrupole_coupling_size_MHz": 52.0, "highest_NQR_line_MHz": 26.0}, "Am": {"Vzz_1e21_V_per_m2": null}, "O1": {"Vzz_1e21_V_per_m2": 4.06, "asymmetry": 0.0, "isotope": "17O", "quadrupole_coupling_size_MHz": 2.51, "highest_NQR_line_MHz": 0.753}, "O2": {"Vzz_1e21_V_per_m2": 3.86, "asymmetry": 0.0, "isotope": "17O", "quadrupole_coupling_size_MHz": 2.39, "highest_NQR_line_MHz": 0.717}, "O3": {"Vzz_1e21_V_per_m2": 4.45, "asymmetry": 0.55, "isotope": "17O", "quadrupole_coupling_size_MHz": 2.76, "highest_NQR_line_MHz": 0.785}}}, "structure": {"cell": {"a": 4.337, "c": 13.181}, "sites": [["K", "2a", 0, 0, 0], ["Ba", "2a", 0, 0, 0.2938], ["Am", "2a", 0, 0, 0.6428], ["O", "2a", 0, 0, 0.4901], ["O", "2a", 0, 0, 0.7981], ["O", "4b", 0, 0.5, 0.153]], "relaxed_in": "r²SCAN", "starting_structure": "a guess, made by putting other elements into another crystal's structure, with its cell estimated from like compounds, by learned potentials and a fit to DFT's volumes"}, "ground_state": {"method": "r²SCAN", "program": "dft", "energy_above_hull_meV_per_atom": 0, "magnetic_order": "antiferromagnetic"}, "notes_on_the_results": {"notes": ["In 10²¹ V/m², Vzz comes out as +16.5 (asymmetry 0.00) at Am. That isn't given as a value, since the f shell may be partly filled, and this calculation can't be relied on for which of its orbitals are filled.", "The remaining notes are on the crystal's structure and ground state.", "The ground state's moments on americium are the spins alone, without the orbital moments that spin–orbit coupling brings. The real moments on americium, and their order, may be quite different, or they may vanish."]}, "run_times": {"this_property": ["r²SCAN single point with electric field gradients (14 atoms, 144 k-points, spin-polarised): 29 s on 16 vCPUs (Intel Xeon)."]}}